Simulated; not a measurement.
{"formula": "RbF·H2O", "space_group": "Pnma", "property": "lattice thermal conductivity", "of": {"temperature_K": 600}, "method": {"name": "the phonons' Boltzmann equation with three-phonon, four-phonon and isotope scattering, and wave-like tunnelling between branches, on forces from r²SCAN", "program": "The DFT code, phono3py 4.13 and FourPhonon 1.3, with our own scripts for the force constants", "known_error": "In our tests near 300 K, some in PBEsol, crystals that were too anharmonic for this method or had imaginary modes came out at 0.3 to 4 times the measured value."}, "notes": ["The crystal is taken as perfectly ordered, and any mixing of its elements on one kind of site, as in a solid solution, would usually lower the conductivity, and greatly if their masses differ widely.", "Wavevectors q are in the reciprocal axes of the conventional cell.", "The remaining notes are on the crystal's structure and ground state.", "The gap in r²SCAN is typically 20 to 30% too narrow, by our tests."], "caution": "Some of these results are doubtful; see the notes after them.", "structure": {"cell": {"a": 7.994, "b": 4.172, "c": 8.284}, "sites": [["Rb", "4c", 0.2406, 0.25, 0.0472], ["O", "4c", 0.4942, 0.25, 0.7977], ["H", "8d", 0.0325, 0.0621, 0.7647], ["F", "4c", 0.398, 0.25, 0.3595]], "relaxed_in": "r²SCAN", "starting_structure": "a calculated one from the Materials Project"}, "values": {"conductivity_W_per_m_K": null}, "ground_state": {"method": "r²SCAN", "program": "dft", "energy_above_hull_meV_per_atom": 0, "magnetic_order": "none"}, "notes_on_the_results": {"notes": ["The conductivity isn't settled, since in displacements as large as thermal motion's at 600 K the cubic forces are 36.2% of the harmonic ones, and we trust force constants of the lattice at rest only up to 30%. The fitted force constants give no imaginary phonon.", "Its phonons' widths are on average 79.5% of their frequencies, counting none as over 100%, where we trust this perturbation theory only up to 8%. Without four-phonon scattering, whose calculated rates are unsure once they are so high, the mean width would be 11.7%. The solution itself came to 2.49 W/(m K), as a mean over directions. That and the figures below may be far off, and count as no values. In our tests, crystals that were too anharmonic mostly came out at 0.4 to 0.9 times their measured conductivities, but CuI at 4 times. The force constants were fitted to the forces in 70 randomly displaced supercells, with Born charges found by perturbation theory with r²SCAN.", "By direction, the solution came to 0.82 W/(m K) along a, 4.68 along b and 1.99 along c.", "The heat capacity is 2.27 MJ/(m³ K). In displacements as large as classical thermal motion's, the cubic forces are 36% of the harmonic ones. The strongest bonds set that figure, which says little of a loosely held atom. Over all the modes, most of which carry little heat, the phonons' widths are on average 79.5% of their frequencies, and would be 11.7% without four-phonon scattering. Four-phonon collisions make 69% of the scattering of those that carry the heat.", "Half of the heat is carried by phonons below 35 cm⁻¹, and nine tenths below 285, in a spectrum that reaches 3354 and whose widest gap runs from 1719 to 3212. Half is carried by free paths of over 0.48 nm, in modes that hold 0.74% of the heat capacity. Half is carried by phonons that are faster than 1.6 km/s, and half by those that live longer than 0.22 ps. These medians follow whichever modes still carry the heat, so more scattering can raise them. Those figures are of the mean over directions. In the worst one, half of the heat is carried by modes that hold 0.14% of the heat capacity, and the carriers' velocities have a median component that way of 1.4 km/s, and their lifetimes a median of 0.53 ps. In the best, those are 1.7%, 1.3 km/s and 0.09 ps.", "By frequency, in steps of 50 cm⁻¹ from zero, the shares of the heat are 63, 5, 7, 14, 0, 2 and 7%, with 2% above 350. By branch, counted from the lowest at each wavevector, the first 6 carry 22, 18, 21, 3, 1 and 1%, and the other 54 together 34%.", "These are the 8 modes with the largest shares of the heat on this mesh of 385 wavevectors, each with its number of equivalent wavevectors, its frequency, speed and lifetime, and their joint share: branch 3 at q = (1/7, 0, 0), ×2, 18 cm⁻¹, 3.0 km/s, 3.1 ps, 8.6%; branch 3 at q = (1/7, 0, 1/5), ×4, 35 cm⁻¹, 3.0 km/s, 0.54 ps, 3.4%; branch 2 at q = (1/7, 1/11, 1/5), ×8, 25 cm⁻¹, 2.0 km/s, 0.65 ps, 3.0%; branch 1 at q = (1/7, 0, 0), ×2, 8 cm⁻¹, 1.4 km/s, 4.8 ps, 2.6%; branch 1 at q = (0, 0, 1/5), ×2, 13 cm⁻¹, 1.6 km/s, 2.3 ps, 2.5%; branch 3 at q = (0, 0, 1/5), ×2, 27 cm⁻¹, 3.2 km/s, 0.54 ps, 2.4%; branch 2 at q = (0, 1/11, 0), ×2, 12 cm⁻¹, 1.7 km/s, 1.8 ps, 2.1%; branch 1 at q = (1/7, 1/11, 0), ×4, 17 cm⁻¹, 1.8 km/s, 0.98 ps, 1.9%. The modes nearest Γ also stand for the longer waves that the mesh misses, so their shares, and those of the lowest frequencies, depend on the mesh. The four-phonon rates are sampled at random, so the lifetime and share of a mode that is scattered mostly that way can be far off.", "It would be 10% higher without four-phonon scattering, the same with one isotope of each element, and the same by relaxation times. Tunnelling between modes gives 98% of it, or 2.5 W/(m K), which is left out of the shares of the heat above. In grains of 100 nm, whose walls scatter every phonon, it is 2.49 W/(m K), or 100% as much. That includes 2.5 W/(m K) of tunnelling, which was calculated again with the walls' scattering added to the modes' widths. Of the heat in those grains, tunnelling aside, half is carried below 35 cm⁻¹ and nine tenths below 286, and the lowest three branches carry 60%. With tunnelling, the conductivity within such a grain is 0.82 W/(m K) along a, 4.68 along b and 1.99 along c. Tunnelling isn't calculated again for the mean values without four-phonon scattering and with one isotope of each element, but is held at 2.5 W/(m K).", "By the fitted force constants, the lowest optical mode at Γ is 41 cm⁻¹, moving the atoms mostly along b, with 87% of its kinetic energy on Rb; and the lowest mode of the waves that double the cell, at q = (1/2, 0, 0), is 27 cm⁻¹, moving the atoms mostly along b, with 76% of its kinetic energy on Rb and 12% on F. Under 40 cm⁻¹ the fit can be off by tens of cm⁻¹, and can hide a weak instability. A mode can be low because its atoms are heavy, so these shares needn't show which atom is held most loosely.", "At 600 K its phonons are strongly damped. Heat then also shifts their frequencies, which is left out, and can change the value by a third or more. The widths and the four-phonon share may be too high, and the conductivity too low, since the crystal has stiff bonds, with phonons up to 3354 cm⁻¹, and where such bonds swing, as in a molecular ion, this method can overstate four-phonon scattering. Hydrogen's zero-point motion is large, and its effect on the force constants is left out. In our test, r²SCAN gave LiH 1.5 times its measured conductivity, and NaH 3 times a pressed pellet's.", "A separate calculation of its harmonic spectrum, by frozen waves, found no imaginary mode at its own wavevectors."]}, "run_times": {"this_property": ["Drawing of randomly displaced supercells: 2 s on 4 vCPUs (AMD EPYC).", "r²SCAN single point, 70 runs: from 5 s (60 atoms, 2×2×2 k-mesh) to 16 s (100 atoms, 2×2×2 k-mesh) on 16 vCPUs, summing to 10 min.", "r²SCAN single point, 4 runs (80 atoms, 2 k-points): 11 to 16 s each on 4 vCPUs (AMD EPYC), summing to 51 s.", "r²SCAN DFPT permittivity and Born charges with their ground state (20 atoms, 32 k-points, further k-points of its own for the field's response): 15 s on 16 vCPUs (AMD EPYC).", "phono3py and FourPhonon, phonon Boltzmann transport with three-phonon scattering and randomly sampled four-phonon processes, after a fit of force constants to given forces (20 atoms, 385 three-phonon q-points): 4.1 min on 16 vCPUs (Intel Xeon).", "Together these used 3.9 vCPU-hours."]}}